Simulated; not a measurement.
{"formula": "Cd4ZnSe5", "space_group": "R3m", "property": "point defect", "of": {"defect": "Zn on Cd's site", "site": ["Cd", "3a", 0, 0, 0.1965]}, "method": {"name": "HSE06 supercell at one k-point, with the atoms held where r²SCAN+rVV10 left them after a search in PBEsol, and corrected for its size", "program": "VASP 6.6.1, with our DFT code for the band gap and the permittivities, and pydefect 0.10.1 for the correction"}, "notes": ["Charges from +2 to −2 were calculated, in a supercell of 70 atoms whose images lie 11.2 Å apart. There, at one mean-value k-point, away from Γ, VASP relaxed 19 defect structures with PBEsol, and then, with r²SCAN+rVV10, the best at each charge that the defect held. A relaxation stops, often at its first step in the second functional, once it is predicted to gain under 4 meV more in the first or 8 meV in the second, and that gain is counted. One that runs out of steps may have up to 50 meV left. The size correction (after Kumagai and Oba) uses a static permittivity of 9.7 to 10.1 by axis. Of three sites it is on the one that is lowest at a charge of 0, by 0.00 and 0.01 eV in PBEsol. Its other charges were started only there, and on another site its levels may differ. Of the four sites that Cd has, only three were calculated.", "VASP then ran HSE06 on one of the defect's structures and on the perfect cell, with the atoms held. Those are the states that were stable in r²SCAN or might become so, and the hybrid hasn't tested any other charge. The valence-band top is the perfect cell's highest level, moved by r²SCAN's step from its k-point to the true top, and the gap of 1.6 eV is HSE06's by our DFT code.", "An electron that might trap itself beside it wasn't sought. Only the nearest neighbours are listed, so longer bonds may be left out."], "caution": "The crystal's structure or ground state is in some doubt; see the notes after the results.", "values": {"host_band_gap_eV": 1.57, "stable_charges": [0], "transition_levels": []}, "structure": {"cell": {"a": 4.24, "c": 52.336}, "sites": [["Cd", "3a", 0, 0, 0], ["Cd", "3a", 0, 0, 0.1965], ["Cd", "3a", 0, 0, 0.4018], ["Cd", "3a", 0, 0, 0.5983], ["Zn", "3a", 0, 0, 0.7986], ["Se", "3a", 0, 0, 0.0503], ["Se", "3a", 0, 0, 0.2468], ["Se", "3a", 0, 0, 0.4523], ["Se", "3a", 0, 0, 0.6485], ["Se", "3a", 0, 0, 0.8452]], "relaxed_in": "r²SCAN+rVV10", "starting_structure": "a calculated one from the Alexandria database"}, "ground_state": {"method": "r²SCAN+rVV10", "program": "our DFT code", "energy_above_hull_meV_per_atom": 18, "magnetic_order": "none"}, "notes_on_the_results": {"notes": ["The defect is neutral at every Fermi level, with no level found in the gap. No positive state was found to be stable in the gap. No negative state was found to be stable in the gap.", "Counting from the valence-band top, the study from r²SCAN+rVV10's energies, in the same gap, has no level in the gap.", "At a charge of 0, it has 4 Se at 2.46 Å, where Cd had 4 Se at 2.62 Å.", "The remaining notes are on the crystal's structure and ground state.", "At its size, the gap in r²SCAN+rVV10 is typically 20 to 40% too narrow, by our tests, and can be under half the real one."], "on_the_method": {"known_error": "This sort of defect wasn't checked systematically, but donors' levels deeper than 0.1 eV were 0.3 eV from measured ones on average, and anion vacancies' 0.5 eV."}}, "run_times": {"this_property": ["Our DFT code, r²SCAN single point, 2 runs (10 atoms): 15 s (49 k-points) and 31 s (169 k-points) on 4 vCPUs (AMD EPYC).", "Our DFT code, r²SCAN single point with band energies, 2 runs (10 atoms, 49 k-points): 15 s (bands at 3 k-points) and 25 s (bands at 28 k-points) on 4 vCPUs (AMD EPYC).", "Our DFT code, HSE06 single point (10 atoms, 64 k-points): 83 s on 16 vCPUs (Intel Xeon).", "Our DFT code, r²SCAN single point with band energies (10 atoms, 100 k-points, bands at 4 k-points): 15 s on 4 vCPUs (Intel Xeon 6975P-C).", "Our DFT code, r²SCAN DFPT Γ-point phonons, permittivity and Born charges with their ground state (10 atoms, 100 k-points, 200-point k-mesh for the density and further k-points of its own for the field's response): 6.9 min on 4 vCPUs (Intel Xeon Platinum 8488C).", "pydefect, finite-size charge corrections, 15 runs: 2 to 3 s each on 4 vCPUs (AMD EPYC), summing to 31 s.", "Its runs, timed or not, include those on the perfect crystal, and the semilocal search for the defect's structures."]}}